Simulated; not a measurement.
{"series": "Interstitial Cl at the 30° Shockley partial in diamond-cubic elements", "what_changes": "the host", "about": "These values are gathered from the members' own records, and the series may have further members that aren't given here. A pair of members is compared in the methods that have both. The methods disagree on it if two put it in opposite orders, each by more than any stated margin, and it's otherwise too close to tell if one is within that margin. Signs are counted likewise. A percentage is null where the mean size is within the margin. Agreement between methods doesn't show that they're right.", "quantities": [{"quantity": "the binding energy at the best place found, with the Fermi level at mid-gap unless a note says otherwise, in eV (positive for attraction)", "methods_and_checks": ["Plane-wave PAW DFT, on periodic arrays of dislocations 1 to 4 nm apart. r²SCAN relaxed the structures, and the other methods are single points. This kind of calculation missed its small check against measurements. In Si, r²SCAN binds neutral O 44% and neutral B 90% more strongly than measured, and neutral Au 53% more weakly, though measurements average over sites. A weaker check of sites, mostly against images of nitride alloys, passed with 9 of 10: in eight cases in GaN, AlN and diamond (four from one experiment) r²SCAN puts the solute on the observed side of the core, as its size alone would, and in GaN it picks the dislocation that gathers more Al, but not the one that gathers more Mg. Binding energies in other hosts, and the charge levels, are unchecked."], "members": [{"member": "Si", "note": "Its charge is −1 at the core and +1 in the perfect crystal.", "r²SCAN": 2.2, "HSE06": 2.01, "dielectric-dependent r²SCAN hybrid": 2.16}, {"member": "Ge", "note": "Its charge is −1 at the core and +1 in the perfect crystal. Its record lists doubts.", "r²SCAN": 2.27, "HSE06": 2.28, "dielectric-dependent r²SCAN hybrid": 2.29}], "agreement": {"margin": 0.03, "all methods": {"on_each_member's_sign": {"agree": 2, "disagree": 0}, "on_each_pair's_order": {"agree": 1, "disagree": 0}}, "HSE06 against r²SCAN": {"on_each_member's_sign": {"agree": 2, "disagree": 0}, "on_each_pair's_order": {"agree": 1, "disagree": 0}, "mean_difference": -0.09, "mean_absolute_difference_as_percent_of_the_mean_size": 4.5, "mean_absolute_difference_in_changes_between_members_as_percent_of_their_mean_size": 285.7}, "dielectric-dependent r²SCAN hybrid against r²SCAN": {"on_each_member's_sign": {"agree": 2, "disagree": 0}, "on_each_pair's_order": {"agree": 1, "disagree": 0}, "mean_difference": -0.01, "mean_absolute_difference_as_percent_of_the_mean_size": 1.3, "mean_absolute_difference_in_changes_between_members_as_percent_of_their_mean_size": 85.7}}}]}